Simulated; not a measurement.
{"property": "capture of carriers at a defect's level", "host": "wurtzite AlN", "formula": "AlN", "space_group": "P6_3mc", "defect": "Zn on a site of Al next to an interstitial H", "symbol": "Zn_Al–H_i", "level": "(0/-1)", "series": ["Capture at the levels of Zn_Al–H_i in wurtzite AlN", "Capture at the (0/-1) level of Zn_Al in wurtzite AlN, alone and with a neighbouring defect", "Capture at the (0/-1) level of H_i in wurtzite AlN, alone and with a neighbouring defect"], "method": "Every value is calculated by DFT, and not measured, in our plane-wave PAW DFT code. Each is under its method's name: the screened hybrid HSE06; DD-r²SCAN, which is r²SCAN with a share of 1/ε∞ = 0.236 of unscreened exact exchange; the middle-range hybrid HISS; or plain r²SCAN, whose gap is too narrow. The cell has 160 sites, on r²SCAN's lattice, with one mean-value k-point and smooth cutoffs centred on 480 eV (HSE06 and HISS) and 510 eV (DD-r²SCAN and r²SCAN). Each charge's start came from a search of many sites, shapes and spins in r²SCAN and HSE06, on an earlier build. HSE06 relaxed those starts. To find two states that a downhill path joins, one charge's structure is then given the other charge and relaxed. Each method relaxed both states at those spins, and followed each along the line through the minima, with closed shells kept unpolarised. Lower electronic states were searched for at both minima's structures, and not at the other points. The points take a looser SCF tolerance than the default, which moved a test's energy by under 0.2 meV. Where the carrier leaves its orbital on the defect, the difference of the two curves is extended as a straight line. Levels have Kumagai and Oba's correction (Phys. Rev. B 89, 195205), and count from that method's own band edges. The ions beyond the cell are added, as a second vibration that a point charge displaces, to the relaxation energies, Huang–Rhys factors, light, barriers and cross-sections. Cross-sections follow Alkauskas, Yan and Van de Walle (Phys. Rev. B 90, 075202), on each method's anharmonic curves. All take HSE06's electron–phonon coupling with the bands within 26 meV of the edge, uncorrected for the cell's charge, and a point charge's Sommerfeld factor at HSE06's harmonic mean mass. That analysis is by our own code. There is no spin–orbit coupling, dispersion term, vibrational entropy or narrowing of the gap by vibrations.", "lab_check": {"result": "This kind missed most of the marks that were set before it was compared with measurements. Only its levels passed. The figures are HSE06's, mostly for Si, Ge and GaN, and no gate oxide or silicon nitride was checked.", "levels": "Passed in HSE06 and DD-r²SCAN, and missed in the other two. 55 of 57 were found, and missed by 0.13 eV on average (10% of the gap), and by up to 0.67. DD-r²SCAN's missed by 0.13, HISS's by 0.18 and r²SCAN's by 0.28. Differences within a host missed by 0.14 eV, which is 90% of their mean size, though those over 0.2 eV had the right sign in 93% of pairs. The only three in oxides (Ga₂O₃ and ZnO) were all about 0.4 eV too shallow (34 to 71% of their depth). HSE06's gaps of GaN and AlN are 8% too narrow, and the other hybrids' 5 to 16% too wide. Oxides' gaps may be further off.", "relaxation_energies": "Missed. 20 were too large by 0.17 eV on average (53% of the measured mean), as an offset and not a factor, and the other hybrids' were larger still. In GaN about 0.07 eV of that comes from how the measured ones are defined. Changes within a host were good to 28%, and those over 0.1 eV had the right sign in 96% of pairs. Ten phonon energies were 37% too low, largely as they leave out the ions beyond the cell.", "light": "Missed. All 16 energies were too low, by 0.45 eV on average (17%; DD-r²SCAN's missed by 12% and HISS's by 11%) and by up to 1.3 in ZnO, though changes over 0.2 eV within a host all had the right sign. Ten widths in GaN were within 11% on average, but their order was unreliable.", "cross_sections": "Missed badly. 30 of 44 got a value. The 16 that release under three times their relaxation energy were off by a median factor of 10, and by up to 10⁵. The other 14 were off by a median factor of about 6,000, and by up to 10¹⁰ or more, nearly all too low, as were all 7 at attractive centres.", "barriers": "Missed. The cross-sections' own had a value for only 11, which missed by 0.02 eV on average, or as much as their size. Of the 16 classical barriers on the curves, 8 were under 0.1 eV, and the rest were 0.12 to 2.3 eV. So a high barrier or a small cross-section here doesn't show that the real capture is slow."}, "known_error": "A random sample, of 69 levels of 25 defects, was repeated in HSE06 in a cell about twice as large, at one k-point. In gaps over 2 eV the levels moved by 0.3% of the gap on average, the relaxation energies by 1.5% of their mean and the barriers by 5% of theirs. In narrower gaps those were 1.3%, 7% and 27%, the last mostly in a few cases. Cross-sections typically moved under twofold, but at worst by over 10⁵ (in Ge). By the later, fuller set of those repeats, about one in nine distances between the minima, and one in seven Huang–Rhys factors, moved by 10% or more. Searching 26 crossings in all coordinates changed their barriers by about 20% of their mean, and lowered 5 by over 0.1 eV. In a small cell, VASP's HSE06 repeated 172 sums of the two relaxation energies to 0.3% of their mean in the wider gaps, and to 0.5% in the narrower. In one more it ended in another electronic state, and was 55% higher. A barrier that rests on an extended curve is rough. Searching 61 defects again, with three times the random moves, found a lower state at 7 of their 183 stable charges (4%).", "definitions": "Q is the mass-weighted distance along the straight line from the higher charge's minimum (x = 0) to the lower's (x = 1). A charge's relaxation energy is its energy at the other's structure above its own minimum. Its phonon energy is from the cell's curvature along Q about that minimum, and its Huang–Rhys factor counts the phonons in its relaxation. A barrier on the curves is the least classical energy at which the two states meet, with the carrier at its band's edge. Tunnelling or a crossing off the line can make a real activation energy far lower, and a repulsive centre's field adds to it. Marcus's is (released − λ)²/4λ, for the mean relaxation energy λ, where the two are within twofold. A capture is inverted if it releases more than the final charge's relaxation energy. Light's energies are vertical ones, between the level and that band's edge. They're given where they lie in the gap and both charges keep the carrier on the defect, and don't show that it glows. A width is at half height, for a Gaussian. It takes one vibration along the line for all those in the cell, and so is narrower than they would give wherever soft and stiff ones both take part. A cross-section is for direct capture by many phonons alone, into one final structure, and is the coefficient over √(3kT/m), with the density-of-states mass. It leaves out capture through excited or hydrogen-like states, other vibrations, Auger capture and light, so a real one can be far larger. The carrier is taken to be in its band, though many oxides trap holes by themselves. A host's atom between the sites, with an empty site beside it, has sometimes just swung aside by about 1 Å, with its bonds whole. A small v is a vacancy.", "notes_with_values_in_HSE06_unless_they_name_another_method": ["Some of these results are doubtful; see the notes after them."], "band_gap_eV": {"HSE06": 5.59, "DD-r²SCAN": 6.65, "HISS": 6.62, "r²SCAN": 4.91}, "level_above_valence_band_eV": {"HSE06": 5.21, "DD-r²SCAN": 5.71, "HISS": 5.87, "r²SCAN": 4.56}, "distance_between_the_minima_u½Å": {"HSE06": 4.78, "DD-r²SCAN": 4.84, "HISS": 4.96, "r²SCAN": 5.0}, "longest_move_of_an_atom_Å": {"HSE06": 1.56, "DD-r²SCAN": 1.63, "HISS": 2.08, "r²SCAN": 2.09}, "part_of_each_relaxation_energy_from_ions_beyond_the_cell_eV": 0.2, "states": [{"charge": 0, "net_spin_μB": 0, "structure_in_HSE06": "One H lies between the sites, with 1 N at 1.01 Å. One Zn lies 0.56 Å from a 4-fold site of Al, with 1 H at 1.80 Å and 3 N at 1.92 to 1.95 Å. Those two atoms are 1.80 Å apart.", "relaxation_energy_eV": {"HSE06": 4.19, "DD-r²SCAN": 4.42, "HISS": 4.73, "r²SCAN": 3.94}, "phonon_energy_meV": {"HSE06": 40, "DD-r²SCAN": 40, "HISS": 60, "r²SCAN": 57}, "Huang_Rhys_factor": {"HSE06": 100.0, "DD-r²SCAN": 110.0, "HISS": 77.0, "r²SCAN": 67.0}}, {"charge": -1, "net_spin_μB": 1, "structure_in_HSE06": "One H lies between the sites, with 3 Al at 1.97 to 2.05 Å and 4 N at 2.08 to 2.33 Å. One Zn lies on a 4-fold site of Al, with 4 N at 2.01 to 2.04 Å and 1 H at 2.37 Å. Those two atoms are 2.37 Å apart.", "relaxation_is_a_rough_one_from_an_extended_curve_in": "HSE06, DD-r²SCAN, HISS and r²SCAN", "relaxation_energy_eV": {"HSE06": 3.5, "DD-r²SCAN": 3.88, "HISS": 5.48, "r²SCAN": 4.87}, "phonon_energy_meV": {"HSE06": 42, "DD-r²SCAN": 42, "HISS": 49, "r²SCAN": 48}, "Huang_Rhys_factor": {"HSE06": 80.0, "DD-r²SCAN": 89.0, "HISS": 110.0, "r²SCAN": 99.0}}], "electron_capture": {"reaction": "Zn_Al–H_i(0) + e⁻ → Zn_Al–H_i(-1)", "centre": "neutral", "energy_released_eV": {"HSE06": 0.39, "DD-r²SCAN": 0.93, "HISS": 0.74, "r²SCAN": 0.35}, "barrier_rests_on_an_extended_curve_in": "HSE06, DD-r²SCAN, HISS and r²SCAN", "Marcus's_barrier_eV": {"HSE06": 0.78, "DD-r²SCAN": 0.62, "HISS": 0.93, "r²SCAN": 0.94}, "absorbed_light_that_frees_the_carrier_eV": {"HSE06": 4.57, "DD-r²SCAN": 5.35, "HISS": 5.47, "r²SCAN": 4.28}, "direct_multiphonon_cross_section_at_300_K_cm²": {"HSE06": "under 1e-24", "DD-r²SCAN": "under 1e-24"}, "in_HSE06": {"coupling_eV_per_u½Å": 0.05, "coupling_taken_at": "Zn_Al–H_i(-1)", "Sommerfeld_factor_at_300_K": 1.0}}, "hole_capture": {"reaction": "Zn_Al–H_i(-1) + h⁺ → Zn_Al–H_i(0)", "centre": "attractive", "energy_released_eV": {"HSE06": 5.21, "DD-r²SCAN": 5.71, "HISS": 5.87, "r²SCAN": 4.56}, "barrier_on_the_curves_eV": {"HSE06": "not found, as the level stops moving", "DD-r²SCAN": "not found, as the level stops moving", "HISS": "not found, as the level stops moving", "r²SCAN": "not found, as the level stops moving"}, "Marcus's_barrier_eV": {"HSE06": 0.12, "DD-r²SCAN": 0.15, "HISS": 0.03, "r²SCAN": 0.0}, "emitted_light_eV": {"HSE06": 1.02, "DD-r²SCAN": 1.3, "HISS": 1.15, "r²SCAN": 0.62}, "its_width_at_0_K_eV": {"HSE06": 0.48, "DD-r²SCAN": 0.48, "HISS": 0.49}, "no_cross_section": "The curves give none."}, "agreement_between_methods": {"the_level_lies": {"in the gap's upper half": "HSE06, DD-r²SCAN, HISS and r²SCAN"}, "the_electron's_capture_is": {"not inverted": "HSE06, DD-r²SCAN, HISS and r²SCAN"}, "the_hole's_capture_is": {"inverted": "HSE06, DD-r²SCAN, HISS and r²SCAN"}, "range_of_λ_among_the_hybrids_as_percent_of_its_mean": 29}, "atoms_in_HSE06": {"orbital_that_takes_the_carrier": "By Löwdin's projections at x = 0.5 and one k-point, which can make like atoms differ, it has 32% on H1 (mostly s), 25% on N1 (mostly p) and 6% on N4 (mostly p), and 3% on the half of the atoms that is furthest from the defect.", "bonds_and_near_distances_that_change_most_Å_from_0_to_-1": ["N1–H1 1.011 → 2.079", "N1–Zn1 2.701 → 2.035", "H1–Zn1 1.796 → 2.371", "N3–Zn1 1.925 → 2.024", "N2–Zn1 1.918 → 2.011", "N4–Zn1 1.946 → 2.037"], "columns": "atom | place at x = 0, in Å from the defect's middle | move to x = 1, in Å | moments at x = 0 and 1, in μB | Bader charges likewise", "nearest_atoms": ["Zn1 | -0.75 -0.25 0.42 | 0.44 0.22 -0.19 | 0.00 0.01 | 1.04 1.10", "H1 | 0.75 0.25 -0.42 | 0.43 -1.15 -0.97 | 0.00 0.32 | 0.28 -0.22", "N1 | 1.47 0.95 -0.52 | -0.12 -0.02 0.10 | 0.00 0.08 | -1.98 -2.28", "N2 | -1.99 0.93 -0.45 | 0.03 -0.01 0.01 | 0.00 0.00 | -2.27 -2.32", "N3 | -0.31 -0.04 2.28 | 0.01 0.00 -0.03 | 0.00 0.00 | -2.28 -2.33", "N4 | -0.31 -1.94 -0.44 | -0.01 -0.02 0.01 | 0.00 0.08 | -2.27 -2.28", "Al1 | 1.30 0.90 -2.43 | -0.05 -0.05 0.14 | 0.00 0.05 | 2.48 2.48", "Al2 | 2.90 -0.05 0.20 | -0.09 0.02 0.00 | 0.00 0.02 | 2.48 2.48", "Al3 | 1.26 2.69 0.19 | 0.00 -0.03 0.00 | 0.00 0.01 | 2.49 2.48", "N5 | -0.28 -0.02 -2.89 | -0.05 0.00 -0.03 | 0.00 0.05 | -2.48 -2.46", "N6 | 2.81 -1.82 -0.41 | 0.01 -0.02 0.03 | 0.00 0.06 | -2.48 -2.45"]}, "curves_in_HSE06": {"columns": "x | Q in u½Å | the cell's energy in eV above its own minimum, of Zn_Al–H_i(0) | of Zn_Al–H_i(-1). Brackets mark a point that the curve leaves out, as one charge's electrons are changing their state there or before it, and a dash one that wasn't obtained.", "points": ["-0.68 | -3.25 | 2.543 | –", "-0.55 | -2.61 | 1.426 | –", "-0.35 | -1.69 | 0.396 | (1.476)", "-0.16 | -0.77 | 0.061 | (1.197)", "0.00 | 0.00 | 0.000 | (1.133)", "0.10 | 0.48 | 0.048 | (1.167)", "0.20 | 0.96 | 0.235 | (1.296)", "0.30 | 1.43 | 0.593 | (1.356)", "0.40 | 1.91 | 1.094 | 1.184", "0.50 | 2.39 | 1.673 | 0.899", "0.60 | 2.87 | 2.261 | 0.604", "0.70 | 3.34 | 2.804 | 0.351", "0.80 | 3.82 | 3.275 | 0.163", "0.90 | 4.30 | 3.665 | 0.043", "1.00 | 4.78 | 3.985 | 0.000", "1.18 | 5.66 | 4.487 | 0.183", "1.32 | 6.33 | 4.942 | 0.649", "1.45 | 6.94 | 5.582 | 1.454", "1.57 | 7.52 | (6.464) | 2.657"]}, "host_crystal": {"primitive_cell_Å": ["3.1071 0.0000 0.0000", "-1.5536 2.6908 0.0000", "0.0000 0.0000 4.9789"], "supercell_matrix": [[-4, 0, 0], [1, -2, 2], [2, 5, 0]], "nearest_image_Å": 12.4, "means_over_directions_in_r²SCAN": {"optical_permittivity": 4.24, "static_permittivity": 8.23, "mean_longitudinal_optical_phonon_meV": 113}, "masses_of_one_band_and_valley_in_HSE06": {"electron": {"density_of_states": 0.3, "harmonic_mean": 0.3}, "hole": {"density_of_states": 1.6, "harmonic_mean": 0.64}}}, "notes_on_the_results": {"notes_with_values_in_HSE06_unless_they_name_another_method": ["This Zn_Al–H_i(0) lies 0.05 eV above the lowest that was found at that charge. The level between the two charges' lowest states is at 5.26 eV from the valence band's edge.", "Zn_Al–H_i(-1) is never the lowest charge (a negative U), by at least 1.20 eV: 0 and -2 are equal at 4.06 eV from the valence band's edge.", "In HSE06, DD-r²SCAN, HISS and r²SCAN the level stops moving along the line before it reaches the valence band. An excited state, which an extended curve may follow, or other motions could still take it there, so this doesn't show that holes are captured slowly.", "In HSE06, DD-r²SCAN, HISS and r²SCAN an atom moves by over 0.6 Å, so one straight vibration describes the change only roughly.", "In DD-r²SCAN and HISS the carrier changes its orbital on the defect between the minima. The curves keep to one orbital, so barriers beyond that change are less sure.", "In HISS and r²SCAN an atom ended over 0.25 Å from its start, so the values are for another structure than HSE06's."]}, "run_times": ["HSE06 relaxation and search for lower electronic states in our DFT code, 3 runs (161 atoms): 16 to 22 s each on one H100.", "HSE06 in our DFT code: both charges' relaxations, the points of both curves, and the searches for lower electronic states (161 atoms): 140 s on one H100.", "HSE06 relaxation of the perfect supercell, and band edges in the primitive cell, in our DFT code (160 atoms): 16 s on one H200.", "HSE06 electron–phonon couplings with the band edges in our DFT code (161 atoms): 59 s on one H100.", "DD-r²SCAN in our DFT code: both charges' relaxations, the points of both curves, and the searches for lower electronic states (161 atoms): 275 s on one H100.", "DD-r²SCAN relaxation of the perfect supercell, and band edges in the primitive cell, in our DFT code (160 atoms): 17 s on one H200.", "HISS in our DFT code: both charges' relaxations, the points of both curves, and the searches for lower electronic states (161 atoms): 281 s on one H100.", "HISS relaxation of the perfect supercell, and band edges in the primitive cell, in our DFT code (160 atoms): 34 s on one H200.", "r²SCAN in our DFT code: both charges' relaxations, the points of both curves, and the searches for lower electronic states (161 atoms): 674 s on 32 vCPUs (Intel Xeon 6975P-C).", "r²SCAN relaxation of the perfect supercell, and band edges in the primitive cell, in our DFT code (160 atoms): 12 s on one H200."]}